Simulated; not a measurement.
{"formula": "La5Ni2Ge", "space_group": "I4/mcm", "property": "Bader charges", "method": {"name": "r²SCAN, with Bader's analysis of the density", "program": "our DFT code", "known_error": "In our tests on over 100 crystals, our DFT code's and VASP's mean charges of an element differed by 0.01 e in the median, and by about 0.3 e at most, in perchlorates, where our DFT code's match a calculation with all the electrons."}, "notes": ["Sites are numbered by element in the order of the structure's list, and are given only where an element's atoms differ by 0.05 e or more.", "A Bader charge is not an oxidation state: in a salt it's usually smaller, and in an alloy it also counts how the atoms share the space.", "Our own script averages the atoms' charges, and gives any maximum of the density on a bond between two like atoms of a non-metal or metalloid to those atoms.", "Electrons between the atoms, as in an electride, count as an atom's unless the density has a maximum there."], "structure": {"cell": {"a": 8.013, "c": 13.272}, "sites": [["La", "4c", 0, 0, 0], ["La", "16l", 0.1615, 0.6615, 0.1408], ["Ni", "8h", 0.3778, 0.8778, 0], ["Ge", "4a", 0, 0, 0.25]], "relaxed_in": "r²SCAN", "starting_structure": "a calculated one from the Alexandria database"}, "values": {"mean_charges_e": {"La": 0.97, "Ni": -1.47, "Ge": -1.9}, "charges_of_unlike_sites_e": {"La1": 1.01, "La2": 0.96}, "mean_basin_volumes_Å3": {"La": 26.2, "Ni": 23.9, "Ge": 34.2}}, "ground_state": {"method": "r²SCAN", "program": "our DFT code", "energy_above_hull_meV_per_atom": 34, "magnetic_order": "none"}, "run_times": {"this_property": ["Our DFT code, r²SCAN single point with Bader charges (16 atoms, 200 k-points): 61 s on 4 vCPUs (AMD EPYC)."]}}